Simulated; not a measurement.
{"formula": "Tl2CuS6", "space_group": "C2/c", "property": "relaxed structure and formation energy", "method": {"name": "r²SCAN+rVV10", "program": "our DFT code"}, "notes": ["The values with spin–orbit coupling rest on a further run, with no atom moved. All the others leave it out. In our tests on six compounds, our DFT code and VASP differed by 0.01 eV per atom on average in the coupling's effect on the formation energy.", "The hull is built from a list of measured and predicted phases of these elements, in the same method. Most of those were relaxed by a learned potential and then loosely by DFT, which in a few left the potential's cell as it was.", "In our tests the cohesive energies of 22 transition metals missed by 0.4 eV per atom on average, and a compound carries its elements' errors in proportion.", "Without spin–orbit coupling, which lowers free atoms of Tl, Pb, Bi and Po, the cohesive energy is too high.", "The states at the Fermi level are averaged over about 0.1 eV.", "A label such as S1 counts that element's sites, in the structure's order.", "The formation energy is relative to hcp Tl, fcc Cu and orthorhombic S₈.", "Our list of phases has no other structure of this formula, so none was compared."], "structure": {"cell": {"a": 12.499, "b": 11.984, "c": 7.376, "beta": 106.34}, "sites": [["Tl", "8f", 0.2088, 0.0584, 0.4054], ["Cu", "4e", 0, 0.8253, 0.25], ["S", "8f", 0.0346, 0.0799, 0.0226], ["S", "8f", 0.1461, 0.2938, 0.816], ["S", "8f", 0.2278, 0.3004, 0.1992]], "relaxed_in": "r²SCAN+rVV10", "before_relaxation": {"source": "a calculated one from the Alexandria database", "space_group": "C2/c", "cell": {"a": 13.602, "b": 11.629, "c": 8.023, "beta": 111.62}, "sites": [["Tl", "8f", 0.2054, 0.0757, 0.4044], ["Cu", "4e", 0, 0.833, 0.25], ["S", "8f", 0.0497, 0.0698, 0.013], ["S", "8f", 0.1483, 0.2776, 0.8035], ["S", "8f", 0.23, 0.3242, 0.1653]]}}, "values": {"formation_energy_eV_per_atom": -0.115, "energy_above_hull_meV_per_atom": 109, "cohesive_energy_eV_per_atom": 3.15, "band_gap_eV": 0.0, "states_at_fermi_level_per_eV_per_atom": 0.32, "unenhanced_sommerfeld_coefficient_mJ_per_K2_per_mol_of_atoms": 0.74, "density_g_per_cm3": 4.16, "volume_Å3_per_atom": 29.45, "magnetic_order": "none", "formation_energy_with_spin_orbit_eV_per_atom": -0.082, "band_gap_with_spin_orbit_eV": 0.0, "states_at_fermi_level_with_spin_orbit_per_eV_per_atom": 0.32, "dimensions_of_bonding": 3, "is_polar": false, "nearest_neighbours_Å": {"S–S": 1.97, "Cu–S": 2.24, "Tl–S": 3.05}, "neighbours": {"Tl": "7 S at 3.05 to 3.33 Å [1 more S at 3.93 Å]", "Cu": "4 S (2 at 2.24 and 2 at 2.26 Å) [CuS₄ tetrahedron, angles 101 to 119°]", "S1": "1 S at 2.09 Å, 1 Cu at 2.24 Å (S–S–Cu 111°) and 3 Tl (2 at 3.05 and 1 at 3.24 Å)", "S2": "1 S at 1.97 Å, 1 Cu at 2.26 Å (S–S–Cu 104°) and 1 Tl at 3.28 Å", "S3": "1 S at 1.97 Å and 3 Tl (1 at 3.27, 1 at 3.31 and 1 at 3.33 Å)"}, "shortest_distances_of_other_pairs_Å": {"Tl–Cu": 3.77, "Tl–Tl": 3.94}, "lowest_mixture_of_other_formulas": [{"formula": "Tl2S5", "space_group": "P2_12_12_1", "share_of_atoms": 0.518, "formation_energy_eV_per_atom": -0.2, "structure_is_from": "the Materials Project"}, {"formula": "CuS2", "space_group": "Pnnm", "share_of_atoms": 0.333, "formation_energy_eV_per_atom": -0.214, "structure_is_from": "the Materials Project"}, {"formula": "TlS", "space_group": "I4/mcm", "share_of_atoms": 0.148, "formation_energy_eV_per_atom": -0.329, "structure_is_from": "the Materials Project"}], "energy_above_that_mixture_meV_per_atom": 109}, "notes_on_the_results": {"notes": ["DFT reaches this structure both by itself and after a learned potential has taken the relaxation's first steps. No distortion of lower symmetry was looked for, except any that an order of spins or orbitals brings, so the crystal may be unstable against one.", "Through its 7 S, Tl shares edges with 5 Tl, and corners with 2 Tl and 4 Cu. Through its 4 S, Cu shares corners with 8 Tl.", "No lower state came from starting with parallel or opposed spins."], "on_the_method": {"known_error": "On compounds with a large volume per atom in our tests, it missed measured formation enthalpies by 0.06 eV per atom and volumes by 1.7% on average. Its competing phases and elements may have used any of our builds. Put on one zero, their energies agreed within 0.13 meV per atom in nine of ten, but about one magnetic run in fifty ended in another state."}}, "run_times": {"relaxation_and_ground_state": ["The learned potential PET-MAD, first guess at the structure, which DFT may not use (18 atoms): 14 s on 4 vCPUs (Intel Xeon).", "Our DFT code, r²SCAN+rVV10 single point, 13 runs: from 8 s (18 atoms, 60 k-points, light settings) to 48 s (36 atoms, 40 k-points, spin-polarised, light settings) on 16 vCPUs, summing to 4.9 min.", "Our DFT code, r²SCAN+rVV10 relaxation, 5 runs (18 atoms): from 13 s (180 k-points, 2 steps) to 53 s (75 k-points, 11 steps) on 16 vCPUs, summing to 2.2 min.", "Our DFT code, r²SCAN+rVV10 single point with band energies (18 atoms, 96 k-points, bands at 114 k-points): 46 s on 16 vCPUs (Intel Xeon).", "Our DFT code, r²SCAN+rVV10 single point with density of states (18 atoms, 45 k-points, 360-point k-mesh for the density of states): 14 s on 16 vCPUs (AMD EPYC).", "Our DFT code, r²SCAN+rVV10+SOC single point with density of states (18 atoms, 45 k-points, 360-point k-mesh for the density of states): 92 s on 16 vCPUs (AMD EPYC).", "Together these used 2.6 vCPU-hours."]}}